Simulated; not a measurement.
{"formula": "Ba2Bi2O2Te3", "space_group": "C2/m", "property": "lattice thermal conductivity", "of": {"temperature_K": 600}, "method": {"name": "the phonons' Boltzmann equation with three-phonon, four-phonon and isotope scattering, and wave-like tunnelling between branches, on forces from r²SCAN+rVV10", "program": "The DFT code, phono3py 4.13 and FourPhonon 1.3, with our own scripts for the force constants", "known_error": "In our test of r²SCAN near 300 K on 7 crystals with such strongly damped phonons, it was typically a factor of 1.4 from the measured value, and mostly too low."}, "notes": ["The crystal is taken as perfectly ordered, and any mixing of its elements on one kind of site, as in a solid solution, would usually lower the conductivity, and greatly if their masses differ widely.", "The conductivity is a mean over directions, for the perfect lattice as it is at 0 K, whether or not that survives to this temperature.", "The force constants were fitted to the forces in 158 randomly displaced supercells, with Born charges found by perturbation theory with r²SCAN.", "The strongest bonds set the cubic forces' share, which says little of a loosely held atom.", "The carriers' medians are weighted by the heat that each mode carries, and that of the free path needn't be the product of the other two. These medians follow whichever modes still carry the heat, so more scattering can raise them.", "The carriers' speed along a direction is only its part that way, and the figures that name no direction are of the mean.", "Branches are counted from the lowest at each wavevector.", "The phonons' mesh has 1,050 wavevectors, and a listed mode's share of the heat is that of all its equivalent wavevectors together. The modes nearest Γ also stand for the longer waves that the mesh misses, so their shares, and those of the lowest frequencies, depend on the mesh. The four-phonon rates are sampled at random, so the lifetime and share of a mode that is scattered mostly that way can be far off.", "Tunnelling between branches is in the conductivity, and is left out of the shares of the heat and of the medians.", "An element's sites are numbered in the order in which the structure lists them.", "Wavevectors q are in the reciprocal axes of the conventional cell.", "The vibrations are calculated without spin–orbit coupling, which can shift them with such heavy atoms.", "The remaining notes are on the crystal's structure and ground state.", "Without spin–orbit coupling, the gap in r²SCAN+rVV10 of a compound of Pb, Bi or Po can be far wider than the real one, as it is in PbTe and Bi₂Te₃.", "With spin–orbit coupling a gap in r²SCAN+rVV10 is usually too narrow, so it needn't be nearer the real one than the gap without."], "caution": "Some of these results are doubtful; see the notes after them.", "structure": {"cell": {"a": 14.518, "b": 4.378, "c": 9.961, "beta": 121.57}, "sites": [["Ba", "4i", 0.1124, 0, 0.4072], ["Bi", "4i", 0.3136, 0, 0.8603], ["O", "4i", 0.3126, 0, 0.648], ["Te", "2a", 0, 0, 0], ["Te", "4i", 0.3637, 0, 0.2655]], "relaxed_in": "r²SCAN+rVV10", "starting_structure": "a calculated one, made by putting other elements into a structure from the Materials Project or the Crystallography Open Database and relaxing it with the learned potential PET-OMat"}, "values": {"conductivity_W_per_m_K": 0.83, "conductivity_by_axis_W_per_m_K": {"a": 0.49, "b": 1.2, "c": 0.57}, "principal_conductivities_W_per_m_K": [0.44, 0.8, 1.2], "isotopically_pure_conductivity_W_per_m_K": 0.83, "conductivity_in_100_nm_grains_W_per_m_K": 0.73, "conductivity_by_axis_within_one_100_nm_grain_W_per_m_K": {"a": 0.42, "b": 1.1, "c": 0.5}, "frequency_below_which_heat_is_carried_in_100_nm_grains_cm-1": {"50%": 40, "90%": 275}, "percent_of_heat_by_the_lowest_three_branches_in_100_nm_grains": 56, "lattice_thermal_diffusivity_mm2_per_s": 0.61, "isochoric_heat_capacity_MJ_per_m3_K": 1.36, "heat_carriers": {"median_free_path_nm": 5.9, "median_speed_km_per_s": 1.4, "median_lifetime_ps": 4.5, "percent_of_heat_capacity_that_carries_half_the_heat": 2.3}, "heat_carriers_along_the_best_direction": {"median_speed_km_per_s": 1.2, "median_lifetime_ps": 3.3, "percent_of_heat_capacity_that_carries_half_the_heat": 2.9}, "heat_carriers_along_the_worst_direction": {"median_speed_km_per_s": 0.99, "median_lifetime_ps": 7.9, "percent_of_heat_capacity_that_carries_half_the_heat": 0.51}, "frequency_below_which_heat_is_carried_cm-1": {"50%": 35, "90%": 131}, "percent_of_heat_by_frequency_cm-1": {"0 to 50": 64, "50 to 100": 22, "100 to 150": 5, "150 to 200": 0, "200 to 250": 0, "250 to 300": 4, "300 to 350": 2, "over 350": 4}, "percent_of_heat_by_branch": {"1": 22, "2": 19, "3": 20, "4": 3, "5": 3, "6": 1, "7 to 27": 31}, "modes_that_carry_the_most_heat": [{"branch": 3, "at": "q = (0, 1/15, 0)", "equivalent_wavevectors": 2, "frequency_cm-1": 16, "speed_km_per_s": 3.1, "lifetime_ps": 28, "percent_of_heat": 2.2}, {"branch": 3, "at": "q = (1/5, 0, 0)", "equivalent_wavevectors": 2, "frequency_cm-1": 17, "speed_km_per_s": 3.2, "lifetime_ps": 20, "percent_of_heat": 1.6}, {"branch": 1, "at": "q = (1/5, 1/15, −1/7)", "equivalent_wavevectors": 4, "frequency_cm-1": 11, "speed_km_per_s": 1.7, "lifetime_ps": 40, "percent_of_heat": 1.6}, {"branch": 1, "at": "q = (1/5, 0, 0)", "equivalent_wavevectors": 2, "frequency_cm-1": 9, "speed_km_per_s": 1.6, "lifetime_ps": 67, "percent_of_heat": 1.4}, {"branch": 2, "at": "q = (1/5, 1/15, 0)", "equivalent_wavevectors": 4, "frequency_cm-1": 13, "speed_km_per_s": 1.8, "lifetime_ps": 32, "percent_of_heat": 1.4}, {"branch": 3, "at": "q = (1/5, 1/15, −1/7)", "equivalent_wavevectors": 4, "frequency_cm-1": 21, "speed_km_per_s": 2.8, "lifetime_ps": 12, "percent_of_heat": 1.3}, {"branch": 1, "at": "q = (1/5, 1/15, 0)", "equivalent_wavevectors": 4, "frequency_cm-1": 11, "speed_km_per_s": 1.4, "lifetime_ps": 43, "percent_of_heat": 1.2}, {"branch": 3, "at": "q = (0, 1/15, 1/7)", "equivalent_wavevectors": 4, "frequency_cm-1": 23, "speed_km_per_s": 3.0, "lifetime_ps": 9.4, "percent_of_heat": 1.1}], "heat_capacity_weighted_anharmonic_linewidth_percent_of_frequency": 4.1, "cubic_forces_at_classical_thermal_displacements_percent_of_harmonic": 29, "four_phonon_percent_of_heat_carrying_phonons_scattering": 21, "tunnelling_percent_of_conductivity": 18}, "ground_state": {"method": "r²SCAN+rVV10", "program": "dft", "energy_above_hull_meV_per_atom": 0, "magnetic_order": "none"}, "notes_on_the_results": {"notes": ["The direction of the lowest principal value lies 22° from a.", "The conductivity would be 53% higher without four-phonon scattering, and 1% lower in the relaxation-time approximation. The rise without four-phonon scattering is more than those collisions' share suggests, partly since it rests on modes with little other scattering, which are sampled coarsely.", "Our own correction for the longest sound waves, which phono3py's mesh samples poorly, gives 8% of the conductivity.", "The grains' walls are taken to scatter every phonon. The conductivity in grains includes 0.15 W/(m K) of tunnelling, which was calculated again with the walls' scattering added to the modes' widths. The values by axis within one grain include tunnelling.", "Tunnelling isn't calculated again for the mean values without four-phonon scattering and with one isotope of each element, but is held at 0.15 W/(m K).", "By the fitted force constants, the lowest optical mode at Γ is 52 cm⁻¹, with 66% of its kinetic energy on Te (35% on Te2 and 30% on Te1) and 31% on Ba; and the lowest mode of the waves that double the cell, at q = (1, 0, 1/2), is 27 cm⁻¹, moving the atoms mostly along b, with 45% of its kinetic energy on Bi, 27% on Te (16% on Te2 and 11% on Te1) and 25% on Ba. Under 40 cm⁻¹ the fit can be off by tens of cm⁻¹, and can hide a weak instability. A mode can be low because its atoms are heavy, so these shares needn't show which atom is held most loosely.", "At 600 K its phonons are strongly damped. Heat then also shifts their frequencies, which is left out, and can change the value by a third or more.", "A separate calculation of its harmonic spectrum, by frozen waves, found no imaginary mode at its own wavevectors."]}, "run_times": {"this_property": ["Drawing of randomly displaced supercells: 1 s on 4 vCPUs (AMD EPYC).", "r²SCAN+rVV10 single point, 134 runs: from 8 s (27 atoms, 12 k-points) to 34 s (45 atoms, 18 k-points) on 16 vCPUs (AMD EPYC), summing to 31 min.", "r²SCAN+rVV10 single point, 28 runs (27 atoms): from 21 s to 29 s (both of those: 2×2×2 k-mesh) on 4 vCPUs (AMD EPYC), summing to 11 min.", "r²SCAN DFPT permittivity and Born charges with their ground state (9 atoms, 60 k-points, 270-point k-mesh for the density and further k-points of its own for the field's response): 73 s on 16 vCPUs (AMD EPYC).", "phono3py and FourPhonon, phonon Boltzmann transport with three-phonon scattering and randomly sampled four-phonon processes, after a fit of force constants to given forces (9 atoms, 1,050 three-phonon q-points): 4.0 min on 16 vCPUs (AMD EPYC).", "Together these used 10 vCPU-hours."]}}